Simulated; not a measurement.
{"formula": "Zn(H2SO4)2(HSO4)2", "space_group": "P2_1/c", "property": "refractive index and optical absorption", "method": {"name": "r²SCAN+rVV10 by independent particles, moved to HSE06's gap, without excitons, local fields, phonons or spin–orbit coupling", "program": "dft", "known_error": "In our tests on 54 crystals with direct gaps over 1.2 eV, it missed the refractive index measured below the gap by 3% on average, while Abbe numbers were about a quarter too high, and absorption near the edge was often only half the measured."}, "notes": ["Local fields would lower the index and the absorption most for light polarised perpendicular to its chains.", "The onsets share the error of HSE06's gap. In our tests on 19 crystals other than halides to which it gave over 6 eV, HSE06 missed the measured gap, mostly an edge of absorption, by 0.65 eV on average, and was usually too narrow.", "The remaining notes are on the crystal's structure and ground state.", "The gap in r²SCAN+rVV10 is typically 20 to 30% too narrow, by our tests."], "structure": {"cell": {"a": 4.983, "b": 15.278, "c": 7.689, "beta": 104.29}, "sites": [["Zn", "2a", 0, 0, 0], ["H", "4e", 0.1707, 0.2308, 0.7989], ["H", "4e", 0.2811, 0.5257, 0.0963], ["H", "4e", 0.4421, 0.7385, 0.8622], ["S", "4e", 0.1361, 0.6666, 0.2484], ["S", "4e", 0.4232, 0.0853, 0.7611], ["O", "4e", 0.0274, 0.1079, 0.1729], ["O", "4e", 0.0503, 0.2357, 0.3656], ["O", "4e", 0.2691, 0.0398, 0.5848], ["O", "4e", 0.2833, 0.5639, 0.7041], ["O", "4e", 0.2964, 0.6289, 0.135], ["O", "4e", 0.3023, 0.0596, 0.9068], ["O", "4e", 0.3236, 0.7162, 0.4056], ["O", "4e", 0.3726, 0.1787, 0.717]], "relaxed_in": "r²SCAN+rVV10", "starting_structure": "a calculated one from the Materials Project"}, "values": {"refractive_index_at_long_wavelengths": 1.58, "electronic_permittivity": 2.48, "refractive_index_at_589_nm": 1.59, "refractive_index_at_589_nm_by_polarisation": {"at 47° from c": 1.55, "along b": 1.6, "at 33° from a": 1.61}, "birefringence_at_long_wavelengths": 0.057, "birefringence_at_589_nm": 0.058, "abbe_number": 87, "onset_of_direct_absorption_at_1_per_μm_eV": 8.5, "onset_above_band_gap_eV": 0.74, "onset_of_direct_absorption_at_10_per_μm_eV": 9.07, "direct_absorption_at_589_nm_per_μm": 0, "efficiency_of_an_ideal_solar_cell_0.5_μm_thick_by_direct_absorption_percent": 0.0}, "ground_state": {"method": "r²SCAN+rVV10", "program": "dft", "energy_above_hull_meV_per_atom": 0, "magnetic_order": "none"}, "notes_on_the_results": {"notes": ["Every transition is moved up by 1.37 eV, which makes the least direct gap 7.88 eV, as in HSE06. The band gap in HSE06 is 7.75 eV, and without phonons nothing is absorbed between the two.", "The transition across r²SCAN+rVV10's least direct gap, at Γ, is weak: its Kane energy 2|p|²/m is 0.02 eV, as a mean over polarisations. The first transition at that point whose mean Kane energy is 1 eV or more lies 1.60 eV higher.", "Direct absorption that is under 1 per μm, but can still matter in a thick piece, begins at the least direct gap of 7.88 eV.", "Some polarisation reaches 1 per μm at 8.38 eV, and at 8.63 eV all of them do, a spread of 0.25 eV. The first polarisation lies at 33° from a and the last at 45° from c, 88° apart.", "Up to 15 eV, the mean ε₂, smoothed by 0.1 eV, has peaks of 0.59 at 9.2 eV and 4.5 at 11.8 eV."]}, "run_times": {"this_property": ["HSE06 single point with band energies (54 atoms, 10 k-points, bands at 6 k-points): 33 s on 16 vCPUs (AMD EPYC).", "r²SCAN+rVV10 single point with independent-particle optics (54 atoms, 30 k-points, 290 bands, k·p interpolation between the k-points): 63 s on 16 vCPUs (AMD EPYC).", "r²SCAN+rVV10 single point with independent-particle optics (54 atoms, 30 k-points, 1 k-point for the optics, 104 empty bands): 45 s on 16 vCPUs (AMD EPYC).", "Together these used 38 vCPU-minutes."]}}